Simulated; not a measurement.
{"conductor": "Rh (fcc)", "boundary": "Σ3 (111)[1-10] symmetric tilt boundary (the coherent twin)", "disorientation_deg": 60.0, "guest": "C", "series": ["The resistance that guests add to the Σ3 (111)[1-10] symmetric tilt boundary of Rh (fcc)", "The resistance that C adds to conductors' grain boundaries"], "method": "Landauer transmission at zero bias between two semi-infinite perfect crystals, from plane-wave PAW DFT in our DFT code, in r²SCAN, PBEsol and LAK (the meta-GGA of Lebeda, Aschebrock and Kümmel), all on one structure. The junction's potential comes from a slab of 67 atoms, with about 15 Å or more of each crystal, k-points that span 38 Å or more, a Gaussian smearing of 0.1 eV and no search for lower electronic states. Each crystal's potential comes from a bulk run of its own. The plane waves fade out smoothly around 450 eV in r²SCAN, 390 eV in PBEsol and 570 eV in LAK. The conductance per area, G, is averaged over the electrons' energies at 300 K, with the atoms at rest, and is summed over 966 inequivalent k-points in r²SCAN, which the program refined. With G₁ and G₂ the perfect crystals' ballistic conductances, the specific resistance is 1/G − (1/G₁ + 1/G₂)/2, a formula that takes the arriving electrons' directions to be randomised. 1 fΩ m² is 10⁻¹⁵ Ω m². Those sizes and methods are of the cell with 5.33 guests per nm². The clean boundary has the same cutoffs, in its own repeat.", "structure_found_by": "The clean boundary is flat, ordered and at 0 K. 3,485 trials on interatomic potentials, ranked by the learned potential PET-MAD, proposed its forms. r²SCAN relaxed the best in a periodic bicrystal, whose boundaries are about 13 Å apart, and this is the lowest that ended soundly, or the simplest that ties with it. It was then set between two perfect crystals at r²SCAN's lattice, which were held at the offset of that bicrystal's grains, and r²SCAN relaxed the 20 Å between them again, in a slab with about 7 Å or more of each. At 1.33 guests per nm², a learned potential proposed the guest's sites, r²SCAN relaxed 6 of them, and the lowest sound one was taken. Each denser cell starts from that site in a smaller repeat, with no new search, so it needn't be the lowest form at its coverage, and whether it would form wasn't calculated. Every cell was relaxed as a bicrystal with guests at one of its two boundaries, whose grains could part and slide, and then between perfect crystals as the clean one was. The guests are an ordered array, and not a random one. The dilute guest had no moment over 0.1 μB, so no cell has spin.", "tests": "On 15 ordered grain boundaries in 11 conductors, 25 Å of each crystal in the slab changed the resistance by at most 0.5%. Relaxing a region about 10 Å thicker around each of those boundaries changed its resistance by at most 2%. As a second code, SIESTA with TBtrans repeated 200 of our smaller ordered boundaries in PBEsol, on the same structures and by the same formula. Of those, 95 had a guest, and 183 were drawn at random. It gave no result on 2 more. Our DFT code's whole resistance differed from SIESTA's by a median 1.3%, and by at most 20%. In seven null tests, in which the guest was the host's own atom in a shaken supercell, the resistance came within 1.5% of the clean boundary's, and our margin for a real change is twice that. Without the refined run, what the guests add in the main method moved by a median 0.2% of the clean boundary's resistance, and by at most 3%, in 51 cells of 19 cases. A null test at copper's coherent twin was then 3.6% off, so without that run the margin is 7% at a boundary that reflects under a tenth.", "lab_check": "We found no usable measurement of what a known amount of an impurity adds to a boundary's resistance. On elemental metals' clean boundaries this method missed its lab check, as in earlier studies, since real polycrystals resisted up to several times as much.", "the_dilute_site": {"about": "In r²SCAN, PBEsol and RPBE, on r²SCAN's structures, scaled to each method's lattice, at a fixed length and at 0 K. A negative energy favours the boundary over the guest's lowest site in the bulk. In 20 tests, twice the area moved such an energy by about 0.04 eV on average (3 to 6% of the mean size), and by 0.2 eV at most. The lab check above isn't of these energies.", "sort": "an added atom", "distance_from_the_boundary's_plane_A": 3.28, "segregation_energy_eV": {"r²SCAN": 0.0, "PBEsol": 0.0, "RPBE": 0.0}}, "by_coverage": [{"guests_per_nm2": 1.33, "guests'_spacing_along_their_rows_and_between_those_A": [9.3, 8.1], "doubts": ["Some of these results are doubtful; see the notes after them."], "results": {"r²SCAN": {"specific_resistance_fOhm_m2": 0.105, "conductance_per_fOhm_m2": 1.797, "perfect_crystal's_ballistic_conductance_per_fOhm_m2": 2.21, "percent_of_channels_reflected": 18.8, "program's_estimate_of_the_k_sum's_error_in_the_conductance_percent": 0.5}, "PBEsol": {"specific_resistance_fOhm_m2": 0.109, "conductance_per_fOhm_m2": 1.775, "perfect_crystal's_ballistic_conductance_per_fOhm_m2": 2.2, "percent_of_channels_reflected": 19.3, "program's_estimate_of_the_k_sum's_error_in_the_conductance_percent": 0.6}, "LAK": {"specific_resistance_fOhm_m2": 0.0992, "conductance_per_fOhm_m2": 1.832, "perfect_crystal's_ballistic_conductance_per_fOhm_m2": 2.24, "percent_of_channels_reflected": 18.2, "program's_estimate_of_the_k_sum's_error_in_the_conductance_percent": 0.9}}, "clean_boundary's_specific_resistance_fOhm_m2": {"r²SCAN": 0.0737, "PBEsol": 0.078, "LAK": 0.0672}, "added_resistance_fOhm_m2": {"r²SCAN": 0.031, "PBEsol": 0.0307, "LAK": 0.032}, "added_as_percent_of_the_clean": {"r²SCAN": 42, "PBEsol": 39, "LAK": 48}, "agreement": "All 3 methods with a value have it raise the resistance, by 39% to 48%.", "in_r²SCAN": {"guest's_neighbours_within_1.25_times_its_shortest_bonds_A": {"Rh": [2.0, 2.0, 2.0, 2.0, 2.0, 2.0]}, "widening_over_the_clean_boundary_A": 0.06, "grains'_slide_from_the_start_A": 0.0, "largest_change_in_a_distance_under_3.5_A_from_the_start_A": 0.01, "guest's_Bader_charge_e": -0.59}, "notes_on_the_results": {"doubts": ["In r²SCAN and PBEsol and LAK this cell or the clean one lacks the second, refined self-consistent run, so their difference is less sure."]}}, {"guests_per_nm2": 3.2, "guests'_spacing_along_their_rows_and_between_those_A": [4.7, 6.7], "doubts": ["Some of these results are doubtful; see the notes after them."], "results": {"r²SCAN": {"specific_resistance_fOhm_m2": 0.159, "conductance_per_fOhm_m2": 1.637, "perfect_crystal's_ballistic_conductance_per_fOhm_m2": 2.21, "percent_of_channels_reflected": 26.0, "program's_estimate_of_the_k_sum's_error_in_the_conductance_percent": 0.6}, "PBEsol": {"specific_resistance_fOhm_m2": 0.162, "conductance_per_fOhm_m2": 1.62, "perfect_crystal's_ballistic_conductance_per_fOhm_m2": 2.2, "percent_of_channels_reflected": 26.3, "program's_estimate_of_the_k_sum's_error_in_the_conductance_percent": 0.7}, "LAK": {"specific_resistance_fOhm_m2": 0.157, "conductance_per_fOhm_m2": 1.653, "perfect_crystal's_ballistic_conductance_per_fOhm_m2": 2.23, "percent_of_channels_reflected": 26.0, "program's_estimate_of_the_k_sum's_error_in_the_conductance_percent": 0.6}}, "clean_boundary's_specific_resistance_fOhm_m2": {"r²SCAN": 0.0737, "PBEsol": 0.078, "LAK": 0.0672}, "added_resistance_fOhm_m2": {"r²SCAN": 0.0853, "PBEsol": 0.0845, "LAK": 0.09}, "added_as_percent_of_the_clean": {"r²SCAN": 116, "PBEsol": 108, "LAK": 134}, "agreement": "All 3 methods with a value have it raise the resistance, by 108% to 134%.", "in_r²SCAN": {"guest's_neighbours_within_1.25_times_its_shortest_bonds_A": {"Rh": [1.99, 1.99, 2.0, 2.0, 2.01, 2.01]}, "widening_over_the_clean_boundary_A": 0.16, "grains'_slide_from_the_start_A": 0.01, "largest_change_in_a_distance_under_3.5_A_from_the_start_A": 0.2, "guest's_Bader_charge_e": -0.59}, "notes_on_the_results": {"doubts": ["In r²SCAN and PBEsol and LAK this cell or the clean one lacks the second, refined self-consistent run, so their difference is less sure."]}}, {"guests_per_nm2": 5.33, "guests'_spacing_along_their_rows_and_between_those_A": [4.7, 4.0], "doubts": ["Some of these results are doubtful; see the notes after them."], "results": {"r²SCAN": {"specific_resistance_fOhm_m2": 0.234, "conductance_per_fOhm_m2": 1.459, "perfect_crystal's_ballistic_conductance_per_fOhm_m2": 2.21, "percent_of_channels_reflected": 34.1, "program's_estimate_of_the_k_sum's_error_in_the_conductance_percent": 0.7}, "PBEsol": {"specific_resistance_fOhm_m2": 0.232, "conductance_per_fOhm_m2": 1.456, "perfect_crystal's_ballistic_conductance_per_fOhm_m2": 2.2, "percent_of_channels_reflected": 33.8, "program's_estimate_of_the_k_sum's_error_in_the_conductance_percent": 0.7}, "LAK": {"specific_resistance_fOhm_m2": 0.24, "conductance_per_fOhm_m2": 1.454, "perfect_crystal's_ballistic_conductance_per_fOhm_m2": 2.23, "percent_of_channels_reflected": 34.9, "program's_estimate_of_the_k_sum's_error_in_the_conductance_percent": 0.6}}, "clean_boundary's_specific_resistance_fOhm_m2": {"r²SCAN": 0.0737, "PBEsol": 0.078, "LAK": 0.0672}, "added_resistance_fOhm_m2": {"r²SCAN": 0.16, "PBEsol": 0.154, "LAK": 0.172}, "added_as_percent_of_the_clean": {"r²SCAN": 218, "PBEsol": 198, "LAK": 257}, "agreement": "All 3 methods with a value have it raise the resistance, by 198% to 257%.", "in_r²SCAN": {"guest's_neighbours_within_1.25_times_its_shortest_bonds_A": {"Rh": [2.0, 2.0, 2.0, 2.01, 2.01, 2.01]}, "widening_over_the_clean_boundary_A": 0.29, "grains'_slide_from_the_start_A": 0.01, "largest_change_in_a_distance_under_3.5_A_from_the_start_A": 0.15, "guest's_Bader_charge_e": -0.58}, "notes_on_the_results": {"doubts": ["In r²SCAN and PBEsol and LAK this cell or the clean one lacks the second, refined self-consistent run, so their difference is less sure."]}}], "the_boundary": {"about": "In r²SCAN, for the clean boundary in the periodic bicrystal. A bond joins atoms within 3.24 Å. An atom is disturbed if its neighbours lie, as a root mean square, over a tenth of the shortest bond from their places in either grain. So small an energy is sensitive to the k-points. ", "lattice_constants_A": [3.801, 3.801, 3.801], "energy_J_m2": 0.133, "excess_volume_A3_per_A2": 0.0, "repeat's_area_A2": 6.3, "the_boundary's_plane_is": "a mirror", "disturbed_atoms_per_nm2": 16.0, "net_bonds_missing_per_nm2": 0.0, "shortest_distances_A": {"bicrystal": {"Rh–Rh": 2.68}, "bulk": {"Rh–Rh": 2.69}}}, "structure_at_5.33_guests_per_nm2": {"guest's_place_among_the_atoms_between_counted_from_0": 6, "repeat_in_the_plane_A": [[4.0312, 2.3274, 0.0], [-4.0312, 2.3274, 0.0]], "lower_crystal": {"fills_the_heights_below_A": 5.442, "vectors_A": [[1.3437, -2.3274, 0.0], [2.6874, 0.0, 0.0], [1.3437, -0.7758, 2.1943]], "atoms_A": [["Rh", 2.016, 1.169, 6.54]]}, "atoms_between_A": [["Rh", 2.016, 1.169, 6.54], ["Rh", 0.673, 3.496, 6.522], ["Rh", -0.671, 1.169, 6.54], ["Rh", -0.708, 2.699, 8.754], ["Rh", 0.672, 0.436, 8.754], ["Rh", 2.053, 2.699, 8.754], ["C", 0.672, 3.496, 9.98], ["Rh", -1.98, 1.965, 11.194], ["Rh", 3.325, 1.965, 11.194], ["Rh", 0.672, 1.904, 11.194], ["Rh", 2.016, 1.169, 13.418], ["Rh", -0.672, 1.169, 13.418], ["Rh", 0.672, 3.496, 13.436], ["Rh", -2.013, 1.946, 15.614], ["Rh", 3.358, 1.946, 15.614], ["Rh", 0.672, 1.942, 15.613], ["Rh", 0.672, 0.393, 17.799], ["Rh", 2.016, 2.721, 17.799], ["Rh", -0.671, 2.721, 17.799], ["Rh", 2.016, 1.169, 19.995], ["Rh", -0.671, 1.169, 19.995], ["Rh", 0.673, 3.496, 19.997], ["Rh", 3.36, 1.945, 22.189], ["Rh", 0.673, 1.944, 22.189], ["Rh", -2.015, 1.945, 22.189]], "upper_crystal": {"fills_the_heights_above_A": 23.292, "vectors_A": [[-1.3437, 2.3274, 0.0], [-2.6874, 0.0, 0.0], [-1.3437, 0.7758, 2.1943]], "atoms_A": [["Rh", 0.673, 3.496, 20.0]]}}, "notes_on_the_results": {"doubts": ["In r²SCAN the guest hardly binds to this boundary, if at all, so it wouldn't gather there. Its site lies 3.3 Å from the plane, inside a grain."]}, "run_times": ["r²SCAN relaxation between two leads, in our DFT code, 2 runs (15 to 43 atoms): 10 to 116 s each on 16 vCPUs (AMD EPYC, Intel Xeon 6975P-C).", "r²SCAN relaxation of a bicrystal and its third vector, in our DFT code, 2 runs (144 to 145 atoms): 47 to 147 s each on 32 vCPUs (AMD EPYC, AMD EPYC 9755).", "r²SCAN relaxation between two leads, in our DFT code, 2 runs (71 to 169 atoms): 115 to 650 s each on 32 vCPUs (AMD EPYC 9755, Intel Xeon).", "r²SCAN transmission in our DFT code, in which at least one calculation stopped for want of memory (265 atoms): 1,346 s on 32 vCPUs (AMD EPYC 9755).", "r²SCAN transmission in our DFT code (265 atoms): 757 s on one H100.", "PBEsol transmission in our DFT code, 2 runs (111 to 265 atoms): 1,940 to 8,218 s each on 32 vCPUs (AMD EPYC, AMD EPYC 9755).", "LAK transmission in our DFT code, in which at least one calculation stopped for want of memory: 1,323 s on 32 vCPUs (AMD EPYC 9755).", "LAK transmission in our DFT code (265 atoms): 582 s on one H100.", "r²SCAN transmission in our DFT code, 2 runs (23 to 67 atoms): 173 to 1,912 s each on 16 vCPUs (AMD EPYC 9755, Intel Xeon Platinum 8488C).", "PBEsol transmission in our DFT code, 2 runs (23 to 67 atoms): 96 to 846 s each on 16 vCPUs (AMD EPYC, Intel Xeon 6975P-C).", "LAK transmission in our DFT code, 2 runs (23 to 67 atoms): 253 to 2,490 s each on 16 vCPUs (Intel Xeon 6975P-C, Intel Xeon Platinum 8488C).", "r²SCAN relaxation of a bicrystal and its third vector, in our DFT code, 4 runs (36 to 61 atoms): 12 to 122 s each on 16 vCPUs (Intel Xeon 6975P-C).", "r²SCAN transmission in our DFT code (111 atoms): 2,556 s on 32 vCPUs (AMD EPYC 9755).", "LAK transmission in our DFT code (111 atoms): 2,667 s on 32 vCPUs (AMD EPYC 9755)."]}